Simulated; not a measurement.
{"step": "Rh(PF3)4* → Rh(PF3)3* + PF3*", "face": "RhAl(110)", "about": "Part of a network of reactions for the thermal atomic layer deposition of RhAl on itself. The slab was cut from the crystal at rev-vdW-DF2's lattice (a = 2.990 Å), and is 6.4 Å thick, with its lowest 50% of atoms held and Al and Rh outermost. In rev-vdW-DF2 it had the lowest surface energy of 8 endings of 5 low-index faces that aren't polar, each in its smallest cell, at chemical potentials midway between those of the film's equilibria with its two neighbouring solids. In rev-vdW-DF2's tests of this slab with Cl, CO and an adatom, a finer k-mesh than the energies' moved an energy of adsorption by up to 0.04 eV (2.3%), a wider cell (where the site was the same) by 0.009 eV (0.5%), and more held layers by 0.06 eV (3.7%), where the percentages are of those energies' mean size.", "method": "Plane-wave PAW DFT in our DFT code. rev-vdW-DF2 made the structures and vibrations, from starts that learned potentials proposed, and r²SCAN+rVV10, optB88-vdW and RPBE are single points on those structures. optB88-vdW is close kin to rev-vdW-DF2, so their agreement shows little, and RPBE has no dispersion, so it binds large fragments too weakly. A star marks what is adsorbed. Each fragment is alone in its cell on a clean face, where a film that grows is crowded and rough. Energies are electronic, with no zero-point energy unless they say so. The slab is Al56Rh56, with its lowest 56 atoms held, in a cell of 1.77 nm² by 25 Å, with a dipole correction. Its k-mesh is 2×2 shifted for structures and 2×2 shifted for energies, which are extrapolated from a Gaussian smearing of 0.2 eV. Each energy had a search for lower electronic states. rev-vdW-DF2's also tested for a magnet, and the other methods have spin only where it found one. Wavenumbers are with the slab held still, so by the reduced mass the stretch of a bond to one of its atoms is too low, by up to about half where that atom is much the lighter. Reactants and products are each at their lowest found, and apart, from runs that aren't among those timed here. Atoms count as bonded within 1.22 times the sum of their covalent radii plus 0.1 Å, and hollows of different stacking aren't told apart.", "search": "The learned potential PET-MAD began 18 scans and 40 guesses with the bonds half made, and refined the lowest, which it also tried at 24 other places. Another learned potential climbed from 32 copies of the lowest tops. DFT tried 1 of the lowest paths, and a lower one may exist. Moves between sites and conformers are taken to be faster than the step. One calculator jumped between all these structures, which is the likely cause of any warning on its trajectory's energy.", "known_errors": ["Against 15 barriers of small molecules on Ru, Rh, Ir and NiAl, derived from measurements (three are those of functionals that match molecular beams, one of them RPBE), the mean absolute error was 0.41 eV (46% of the mean size) in rev-vdW-DF2, 0.50 (55%) in r²SCAN+rVV10, 0.35 (39%) in optB88-vdW and 0.16 (18%) in RPBE. On average rev-vdW-DF2 put the 7 from the gas 0.56 eV (77%) too low, the 5 splittings on the surface 0.29 eV (31%) too low and the 3 recombinations 0.28 eV (22%) too high. In rev-vdW-DF2, 29 differences between them of over 0.2 eV (0.87 on average) were 58% off, and 86% had the right sign. So rev-vdW-DF2 missed our pass mark (0.2 eV and 25%, with differences under 50% off and 85% right in sign). RPBE met it. Trends between faces are barely tested. No measured case had a halogen, a precursor or a large ligand, or was on Mo or a silicide.", "In all 26 whole reactions that were checked against tabulated enthalpies (of metal halides, carbonyls and RuO₄), all four methods put the way from the gaseous precursor to the film too far uphill, by a mean 1.6 to 1.9 eV a molecule (47% to 57% of the mean size). Their spread doesn't show this error, and how it's shared among the steps is unknown.", "A random 162 steps were searched again on PET-MAD alone, about three times as hard and from another seed. In rev-vdW-DF2 its top was over 0.1 eV lower (about 14% of a typical barrier) in 24, and that much higher in 11. Only 10 of the lower ones were converged saddles that lead to the products, and those were at most 0.5 eV lower.", "As a test of the program alone, VASP made r²SCAN+rVV10 single points on the same structures for 1099 steps of smaller fragments without spin. Its barriers differed from our DFT code's by a mean 0.004 eV (0.6% of their mean size), and by at most 0.03."], "outcome": "The top is a saddle that was converged on DFT's forces, with a negative curvature along its mode. DFT relaxations from its two sides gave the structures before and after it. Those could stop at 0.05 eV/Å, so either may be a shelf and no true minimum.", "top_above_the_reactants_eV": {"rev-vdW-DF2": 0.06, "r²SCAN+rVV10": -0.01, "optB88-vdW": 0.01, "RPBE": -0.09, "range": "0.15 eV, of values near zero (0.07 eV without RPBE)"}, "reaction_energy_eV": {"rev-vdW-DF2": -1.86, "r²SCAN+rVV10": -2.03, "optB88-vdW": -1.87, "RPBE": -2.27, "range": "0.41 eV, 20% of their mean size (0.17 eV without RPBE)", "signs": "agree"}, "rates": {"about": "By transition-state theory, at kT/h over the highest in free energy of the top and the two sides, with no tunnelling, diffusion or count of equivalent paths. Where two fragments meet, a constant is per site, and is to be multiplied by both coverages. The adsorbate's atoms vibrate harmonically on a rigid slab, with imaginary modes and those under 50 cm⁻¹ raised to that, which understates the entropy of what is loosely bound.", "°C": [200, 300, 400], "forward": {"rev-vdW-DF2_zero_point_change_to_the_top_eV": 0.02, "rev-vdW-DF2_prefactor_over_the_top_at_300_°C_per_s": "8.7e+11", "log10_rate_constant_per_s": {"rev-vdW-DF2": [11.0, 11.2, 11.3], "r²SCAN+rVV10": [11.8, 11.8, 11.8], "optB88-vdW": [11.6, 11.7, 11.7], "RPBE": [12.7, 12.5, 12.4], "range": [1.7, 1.3, 1.1], "range_without_RPBE": [0.8, 0.6, 0.5]}}, "backward": {"rev-vdW-DF2_zero_point_change_to_the_top_eV": -0.01, "rev-vdW-DF2_prefactor_over_the_top_at_300_°C_per_s": "2.0e+11", "log10_rate_constant_per_s": {"rev-vdW-DF2": [-9.1, -5.5, -3.0], "r²SCAN+rVV10": [-10.2, -6.4, -3.8], "optB88-vdW": [-8.6, -5.1, -2.7], "RPBE": [-11.8, -7.8, -5.0], "range": [3.2, 2.7, 2.3], "range_without_RPBE": [1.6, 1.3, 1.1]}}}, "in_rev-vdW-DF2": {"apart": {"Rh(PF3)4*": "Rh to 2 Al and 2 Rh; P to 1 Rh (×2); F to 1 Al (×2)", "Rh(PF3)3*": "Rh to 2 Al and 2 Rh", "PF3*": "P to 1 Rh"}, "along_the_path": {"before": {"eV_against_the_top_on_the_structures_mesh": -0.04, "parting_Rh1–P11_Å": 2.56, "bonded": "Rh to 1 Al and 2 Rh; P to 1 Rh (×2); F to 1 Al; F to 1 Rh"}, "top": {"eV_against_the_top_on_the_structures_mesh": 0.0, "parting_Rh1–P11_Å": 3.0, "bonded": "Rh to 1 Al and 2 Rh; P to 1 Rh"}, "after": {"eV_against_the_top_on_the_structures_mesh": -1.63, "parting_Rh1–P11_Å": 4.43, "bonded": "Rh to 2 Al and 2 Rh; P to 1 Rh"}}, "at_the_top": {"bonds_to_the_slab_Å": {"Rh1–Al(s)": [2.67], "Rh1–Rh(s)": [2.78, 3.01], "P11–Rh(s)": [2.2]}, "own_bonds_Å": {"Rh1–P3": 2.22, "F2–P3": 1.58, "P3–F4": 1.59, "P3–F5": 1.58, "Rh1–P7": 2.19, "F6–P7": 1.6, "P7–F8": 1.6, "P7–F9": 1.59, "F10–P11": 1.64, "P11–F12": 1.59, "P11–F13": 1.59, "Rh1–P15": 2.3, "F14–P15": 1.59, "P15–F16": 1.58, "P15–F17": 1.59}, "bader_charge_e": -0.73, "bader_charges_e": {"Rh1": -0.44, "F2": -0.8, "P3": 2.39, "F4": -0.8, "F5": -0.79, "F6": -0.81, "P7": 2.35, "F8": -0.83, "F9": -0.79, "F10": -0.8, "P11": 2.21, "F12": -0.8, "F13": -0.81, "F14": -0.8, "P15": 2.37, "F16": -0.78, "F17": -0.81}, "work_function_eV": {"clean": 5.02, "with_it": 5.39}, "d_band_centre_of_the_bonded_atoms_when_clean_eV": -1.62, "largest_move_of_a_slab_atom_Å": 0.41, "wavenumbers_cm-1": "4 29 35 38 45 53 60 62 72 83 83 91 106 112 121 154 166 172 177 186 193 196 202 209 230 247 277 316 331 341 346 352 358 380 384 463 476 490 505 643 747 762 764 766 775 787 801 805 814 823 848", "structure_Å": "Rh1 0.00 0.00 2.35; F2 -1.07 2.49 4.12; P3 -1.50 1.05 3.62; F4 -2.97 1.44 3.17; F5 -1.87 0.44 5.03; F6 3.16 1.31 2.60; P7 1.59 1.43 2.83; F8 1.45 3.00 2.60; F9 1.72 1.54 4.41; F10 -3.09 -3.45 2.25; P11 -2.08 -2.16 2.21; F12 -1.34 -2.71 3.51; F13 -3.15 -1.24 2.94; F14 2.71 -1.30 3.75; P15 1.16 -1.58 3.55; F16 0.81 -1.80 5.08; F17 1.30 -3.11 3.13; Al(s) -1.19 1.06 0.21; Rh(s) 1.26 0.10 -0.12; Rh(s) -1.30 -1.67 0.21"}}, "notes": ["Whatever has over nine atoms other than H is in a wider cell than the rest. Each energy is taken against its own cell's clean slab.", "In RPBE the top lies below the reactants or the products, so the barrier is only the rise to the higher of those."], "doubts": ["Some of these results are doubtful; see the notes after them."], "notes_on_the_results": {"doubts": ["On a rigid slab the saddle has no imaginary mode, so its lowest one is left out of the rates."]}, "run_times": ["a search for a fragment's poses with the learned potential PET-MAD (129 atoms): 1,298 s on 16 vCPUs (AMD EPYC).", "a search for a step's saddles with the learned potential PET-MAD (129 atoms): 2,022 s on 16 vCPUs (AMD EPYC).", "rev-vdW-DF2 search for a saddle and its ends in our DFT code, with the learned potential PET-MAD choosing the steps, 2 runs (129 atoms): 635 to 2,226 s each on 16 vCPUs (AMD EPYC, Intel Xeon).", "rev-vdW-DF2 relaxation of a slab in our DFT code (112 atoms): 67 s on 16 vCPUs (AMD EPYC).", "rev-vdW-DF2 single point on a slab in our DFT code, with a search for lower electronic states, 3 runs (112 to 129 atoms): 44 to 496 s each on 16 vCPUs (AMD EPYC, Intel Xeon).", "r²SCAN+rVV10 single point on a slab in our DFT code, with a search for lower electronic states, 2 runs (112 to 129 atoms): 207 to 912 s each on 16 vCPUs (AMD EPYC, Intel Xeon).", "optB88-vdW single point on a slab in our DFT code, with a search for lower electronic states, 2 runs (112 to 129 atoms): 58 to 144 s each on 16 vCPUs (AMD EPYC, Intel Xeon).", "RPBE single point on a slab in our DFT code, with a search for lower electronic states, 2 runs (112 to 129 atoms): 36 to 45 s each on 16 vCPUs (AMD EPYC).", "searches for saddles and their ends with a learned potential, and not DFT (129 atoms): 41 s on one shared H100.", "rev-vdW-DF2 force constants of an adsorbate by finite differences in our DFT code, 3 runs (129 atoms): 669 to 1,383 s each on 16 vCPUs (AMD EPYC, Intel Xeon)."]}